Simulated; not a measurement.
{"material": "amorphous SiO₂/largely crystalline HfO₂ with an oxide layer of 50% Dy and 50% La", "family": "dipole layers between amorphous silica and largely crystalline hafnia", "design": {"dopant": "La", "codopant": "Dy", "share": 50}, "added_cations_1e14_per_cm2": {"Dy": 3.63, "La": 3.63}, "method": "Learned potentials made this structure. NEP89 quenched the two films, and PET-MAD relaxed them, and then, with every mass set to 25 u, melted the middle of the stack at 5000 K, held it at 3200 K for 4.5 ps, cooled it to 1400 K in 9 ps and then to 100 K, and relaxed it. r²SCAN in our DFT code at 500 eV (PAW, Γ point, dipole correction) then relaxed it for up to 12 steps, towards 0.12 eV/Å. Atoms tagged 0 stayed where the potentials put them, and those tagged 2 moved as one body. The undoped stacks' and crystalline oxides' values were calculated beforehand in our DFT code, with the same PAW files. A threshold shift is the vacuum step of a blank, which is the same stack with a layer of HfO₂, less this stack's. The learned potential is poor for open 4f shells, so it melted Y in place of Dy, and only the DFT relaxation tells the two apart. There Dy is trivalent, with its 4f electrons held in the core, so their levels are left out of the gap.", "check_against_measurements": "This method missed its check: for six elements, differences between mean shifts were 0.32 V off, where 0.25 was allowed and predicting no change gives 0.44. That supports a large change's direction, and not its size. The other quantities are unchecked. Measured with Dy alone, in other stacks: about −0.25 V from a 1 nm cap, of which an unknown share reached the interface (Van Elshocht et al., Journal of Vacuum Science and Technology B 27, 209, 2009).", "limits": "There is no silicon channel, gate metal or fixed charge, and the layer was put at the interface by hand. The potentials have no explicit long-range electrostatics. PET-MAD's energies favour large dipoles more than r²SCAN's do, so it probably exaggerates differences between layers. The slab's free faces can set its gap. The melt's height is fixed by an assumed volume for each oxide, which the added thickness mostly repeats.", "note": "This is one small glass. Its step scatters from glass to glass by 0.6 to 1.2 V, depending on the layer, so only the mean of many is a prediction. A state's shares are as our DFT code divides it among the atoms, and another division would give other shares.", "caution": "Some of these results are doubtful; see the notes after them.", "zero_of_the_shifts": "The blank only adds HfO₂ to HfO₂, which should shift nothing, yet its vacuum step lies 0.26 ± 0.05 V from that of the stack with no layer, for an unknown cause. So the zero of these shifts is unsure by about that much, and those from the blank were mostly more negative than the measured ones.", "threshold_shift_of_all_cells_V": {"mean": -0.479, "standard_error": 0.073, "cells": 128, "mean_from_the_stack_with_no_layer": -0.215}, "r2SCAN": {"vacuum_step_hafnia_less_silica_eV": -1.034, "slab_gap_eV": 4.216, "highest_filled_state_shares": {"O": 0.94, "Si": 0.0, "Hf": 0.05, "Dy": 0.0, "La": 0.0}, "lowest_empty_state_shares": {"O": 0.42, "Si": 0.0, "Hf": 0.55, "Dy": 0.0, "La": 0.02}, "threshold_shift_V": -0.335, "largest_force_left_eV_per_angstrom": 0.164, "dopants": {"Dy": {"effective_coordination_number": 5.64, "oxygen_bond_angstrom": 2.273, "share_of_its_oxygens_on_Si": 0.42, "share_of_its_oxygens_on_Hf": 0.53}, "La": {"effective_coordination_number": 5.48, "oxygen_bond_angstrom": 2.422, "share_of_its_oxygens_on_Si": 0.55, "share_of_its_oxygens_on_Hf": 0.55}}, "Si_O_Si_bridges": 40, "oxygens_on_one_Si": 16, "O_O_bonds": 0}, "structure_from_the_learned_potentials": {"cell_angstrom": [10.5, 10.5, 29.0], "elements": "O O Si O O O O Si Si O O Si O O O Si O O Si Si Si O O Si O O O Si O O Si Si O O O O O Si Si O O O Si Si O O Si O O Si O O O O O O O O O Si O Si Si O O O O Si Si O O Si Hf O O O Hf Hf O O O Hf O Hf O Hf Hf O O Hf Hf O O O O Hf O O O O Hf Hf O Hf Hf O O O O O O O O O Hf Hf Hf Hf O O O O O Hf O O Hf O O O O Hf O O O Hf Hf O O O Hf O O O Dy O O La La O O O La Dy O Dy O O La O O O Dy O", "tags": "10001011101011000110110111110011001110110101000100010101111001010000100011221212111121222222212221121212211211221112122212211111111212221122122111111111111111111111", "positions_angstrom": [[9.766, 3.202, 9.716], [0.514, 7.755, 7.91], [7.578, 5.099, 5.949], [5.448, 2.96, 7.303], [9.645, 1.02, 11.174], [6.96, 9.418, 5.732], [9.776, 6.206, 14.067], [9.369, 4.633, 10.397], [2.645, 0.54, 9.379], [1.35, 4.02, 5.365], [1.054, 1.272, 13.922], [0.034, 3.964, 6.349], [1.279, 1.418, 9.605], [5.217, 9.332, 9.859], [3.249, 5.728, 5.595], [6.077, 6.374, 8.203], [7.47, 6.648, 5.375], [9.81, 5.948, 9.581], [10.178, 1.624, 9.743], [3.808, 7.034, 6.359], [4.2, 4.058, 11.239], [7.818, 4.738, 10.744], [5.039, 7.69, 5.53], [0.714, 0.855, 15.453], [1.193, 6.609, 12.33], [6.043, 1.244, 10.639], [7.769, 9.81, 10.272], [6.664, 5.791, 11.192], [6.71, 7.757, 7.636], [0.316, 5.029, 7.54], [6.381, 0.012, 9.675], [4.19, 9.272, 11.133], [4.504, 6.445, 7.733], [2.979, 3.756, 7.436], [9.576, 1.194, 15.495], [3.1, 10.471, 10.83], [10.074, 4.547, 11.868], [4.164, 3.02, 8.26], [0.272, 5.411, 13.09], [9.412, 9.005, 12.255], [4.05, 3.232, 5.112], [1.822, 6.328, 9.589], [5.555, 2.891, 5.697], [7.075, 4.052, 17.39], [9.461, 0.794, 8.543], [3.743, 1.508, 8.668], [9.966, 0.881, 7.013], [6.947, 6.825, 12.373], [0.534, 10.145, 6.701], [2.902, 4.169, 5.845], [2.411, 9.718, 8.44], [6.099, 6.376, 9.801], [6.595, 4.036, 5.185], [3.912, 2.845, 12.248], [0.008, 2.388, 6.737], [7.768, 0.347, 12.8], [5.526, 4.8, 11.836], [3.039, 5.153, 11.504], [3.318, 7.853, 11.226], [0.559, 6.25, 8.551], [9.084, 4.483, 5.783], [8.637, 10.223, 11.564], [1.488, 8.949, 7.355], [4.401, 3.81, 9.657], [8.576, 0.774, 6.203], [6.12, 1.372, 5.522], [6.996, 5.216, 7.484], [7.029, 0.372, 6.458], [2.353, 6.552, 11.118], [2.605, 8.134, 6.469], [6.599, 0.377, 8.082], [6.583, 7.89, 6.011], [1.909, 2.336, 18.346], [3.97, 7.417, 17.927], [6.607, 5.456, 23.88], [1.688, 0.208, 22.074], [4.807, 3.434, 19.774], [2.799, 8.955, 22.356], [9.141, 0.221, 18.221], [9.465, 3.706, 21.875], [6.349, 3.197, 16.212], [5.196, 1.449, 16.458], [0.187, 2.576, 19.365], [9.01, 3.632, 19.688], [4.165, 1.958, 23.844], [4.865, 7.418, 19.69], [0.213, 0.204, 23.461], [4.218, 0.208, 21.88], [9.414, 1.957, 23.835], [2.802, 1.958, 22.365], [8.049, 5.455, 22.352], [9.412, 5.46, 23.831], [6.609, 8.951, 23.88], [1.635, 1.807, 16.382], [1.356, 1.956, 23.888], [5.464, 0.202, 23.465], [4.216, 3.705, 21.881], [3.083, 8.843, 20.188], [8.24, 1.817, 20.256], [6.935, 3.703, 22.073], [10.453, 5.468, 17.328], [5.462, 7.203, 23.458], [6.758, 7.14, 18.988], [5.463, 3.704, 23.466], [8.051, 1.955, 22.358], [8.186, 5.418, 20.342], [10.351, 5.606, 19.235], [1.686, 3.706, 22.074], [5.533, 1.492, 19.902], [4.177, 5.397, 19.721], [9.463, 7.204, 21.869], [6.935, 0.204, 22.07], [0.109, 8.56, 19.413], [7.165, 3.059, 13.482], [7.056, 0.186, 19.337], [0.21, 3.706, 23.463], [7.122, 7.494, 16.899], [2.799, 5.457, 22.358], [1.355, 5.458, 23.882], [9.467, 0.209, 21.873], [1.558, 0.335, 18.99], [4.213, 7.203, 21.874], [6.608, 1.952, 23.884], [3.901, 0.187, 19.73], [5.52, 9.417, 19.802], [0.92, 9.784, 15.822], [10.203, 10.487, 19.795], [6.899, 1.267, 17.619], [7.044, 9.311, 17.642], [3.952, 0.39, 17.71], [3.048, 2.124, 20.187], [0.21, 7.205, 23.455], [8.277, 9.157, 20.264], [1.682, 7.206, 22.063], [4.166, 8.953, 23.83], [8.049, 8.954, 22.35], [8.071, 0.077, 16.392], [6.089, 7.337, 15.142], [6.933, 7.205, 22.063], [1.357, 8.952, 23.88], [8.908, 7.208, 19.603], [9.414, 8.956, 23.826], [4.164, 5.458, 23.836], [1.395, 6.711, 16.732], [5.715, 1.416, 12.846], [6.578, 5.497, 16.845], [3.927, 3.188, 17.958], [10.436, 8.376, 14.168], [1.93, 8.715, 17.846], [8.398, 8.795, 15.324], [0.869, 4.189, 13.93], [1.484, 4.185, 17.543], [5.946, 4.972, 14.465], [6.769, 8.678, 13.636], [4.353, 1.759, 14.707], [2.663, 2.957, 14.201], [6.402, 0.266, 15.227], [3.793, 4.693, 15.174], [9.242, 2.428, 13.388], [4.999, 9.576, 12.511], [9.004, 7.017, 17.498], [8.741, 4.031, 17.54], [3.337, 5.358, 17.204], [6.667, 3.767, 18.935]]}, "structure_after_r2SCAN": {"cell_angstrom": [10.5, 10.5, 29.0], "elements": "O O Si O O O O Si Si O O Si O O O Si O O Si Si Si O O Si O O O Si O O Si Si O O O O O Si Si O O O Si Si O O Si O O Si O O O O O O O O O Si O Si Si O O O O Si Si O O Si Hf O O O Hf Hf O O O Hf O Hf O Hf Hf O O Hf Hf O O O O Hf O O O O Hf Hf O Hf Hf O O O O O O O O O Hf Hf Hf Hf O O O O O Hf O O Hf O O O O Hf O O O Hf Hf O O O Hf O O O Dy O O La La O O O La Dy O Dy O O La O O O Dy O", "tags": "10001011101011000110110111110011001110110101000100010101111001010000100011221212111121222222212221121212211211221112122212211111111212221122122111111111111111111111", "positions_angstrom": [[9.927, 3.187, 9.818], [0.514, 7.755, 7.91], [7.578, 5.099, 5.949], [5.448, 2.96, 7.303], [9.635, 0.89, 11.064], [6.96, 9.418, 5.732], [10.362, 5.811, 14.387], [9.39, 4.611, 10.41], [2.683, 0.512, 9.385], [1.35, 4.02, 5.365], [1.488, 1.003, 13.524], [0.034, 3.964, 6.349], [1.322, 1.384, 9.62], [5.253, 9.223, 9.775], [3.249, 5.728, 5.595], [6.077, 6.374, 8.203], [7.47, 6.648, 5.375], [9.867, 5.937, 9.628], [10.23, 1.591, 9.725], [3.808, 7.034, 6.359], [4.357, 3.978, 11.208], [7.799, 4.633, 10.469], [5.039, 7.69, 5.53], [1.192, 0.378, 14.978], [1.291, 6.391, 12.251], [6.214, 1.054, 10.608], [7.871, 9.569, 10.06], [6.782, 5.741, 11.079], [6.71, 7.757, 7.636], [0.316, 5.029, 7.54], [6.472, -0.159, 9.617], [4.233, 9.167, 11.054], [4.504, 6.445, 7.733], [2.979, 3.756, 7.436], [10.03, 0.548, 15.031], [3.166, 10.39, 10.797], [9.852, 4.646, 11.974], [4.164, 3.02, 8.26], [0.493, 5.146, 13.052], [9.95, 8.826, 11.672], [4.05, 3.232, 5.112], [1.88, 6.253, 9.512], [5.555, 2.891, 5.697], [7.636, 3.634, 16.964], [9.461, 0.794, 8.543], [3.743, 1.508, 8.668], [9.966, 0.881, 7.013], [7.267, 6.709, 12.247], [0.534, 10.145, 6.701], [2.902, 4.169, 5.845], [2.411, 9.718, 8.44], [6.094, 6.412, 9.793], [6.595, 4.036, 5.185], [4.196, 2.728, 12.182], [0.008, 2.388, 6.737], [7.983, -0.221, 12.646], [5.642, 4.804, 11.784], [3.143, 5.024, 11.405], [3.365, 7.746, 11.147], [0.559, 6.25, 8.551], [9.084, 4.483, 5.783], [8.832, 9.905, 11.315], [1.488, 8.949, 7.355], [4.538, 3.791, 9.619], [8.576, 0.774, 6.203], [6.12, 1.372, 5.522], [6.996, 5.216, 7.484], [7.029, 0.372, 6.458], [2.449, 6.42, 11.026], [2.605, 8.134, 6.469], [6.599, 0.377, 8.082], [6.583, 7.89, 6.011], [2.353, 1.941, 17.93], [4.505, 7.048, 17.541], [7.188, 5.062, 23.449], [2.269, -0.186, 21.643], [5.291, 3.06, 19.354], [3.38, 8.56, 21.924], [9.646, -0.151, 17.775], [10.046, 3.312, 21.444], [6.721, 2.864, 15.868], [5.569, 1.145, 16.214], [0.765, 2.2, 19.044], [9.622, 3.29, 19.243], [4.745, 1.564, 23.413], [5.365, 7.049, 19.299], [0.793, -0.19, 23.03], [4.799, -0.186, 21.449], [9.994, 1.563, 23.404], [3.383, 1.563, 21.933], [8.63, 5.061, 21.921], [9.992, 5.066, 23.4], [7.189, 8.556, 23.449], [2.031, 1.274, 16.022], [1.936, 1.562, 23.457], [6.044, -0.192, 23.034], [4.796, 3.31, 21.449], [3.61, 8.451, 19.768], [8.785, 1.448, 19.82], [7.515, 3.309, 21.642], [10.886, 5.153, 16.686], [6.043, 6.808, 23.027], [7.226, 6.707, 18.578], [6.044, 3.309, 23.034], [8.631, 1.56, 21.926], [8.742, 5.033, 19.914], [10.816, 5.14, 18.659], [2.266, 3.311, 21.643], [6.028, 1.135, 19.478], [4.538, 5.0, 19.325], [10.043, 6.81, 21.438], [7.516, -0.19, 21.639], [0.669, 8.162, 18.959], [7.549, 2.738, 13.211], [7.57, -0.177, 18.987], [0.791, 3.311, 23.032], [7.549, 7.129, 16.565], [3.38, 5.063, 21.927], [1.935, 5.064, 23.451], [10.047, -0.185, 21.442], [2.053, -0.054, 18.567], [4.794, 6.809, 21.443], [7.188, 1.558, 23.453], [4.41, -0.204, 19.346], [6.043, 9.029, 19.442], [1.487, 9.296, 15.206], [10.705, 10.066, 19.354], [7.362, 0.938, 17.265], [7.526, 8.96, 17.34], [4.421, -0.098, 17.338], [3.555, 1.731, 19.766], [0.791, 6.811, 23.024], [8.837, 8.766, 19.832], [2.262, 6.812, 21.632], [4.746, 8.559, 23.399], [8.63, 8.56, 21.919], [8.432, -0.292, 16.055], [6.232, 6.996, 15.02], [7.514, 6.81, 21.632], [1.937, 8.558, 23.449], [9.504, 6.8, 19.148], [9.995, 8.562, 23.394], [4.744, 5.064, 23.404], [1.939, 6.326, 16.464], [6.034, 1.17, 12.751], [7.494, 5.101, 16.288], [4.36, 2.762, 17.54], [10.542, 8.154, 13.754], [2.517, 8.402, 17.351], [8.582, 8.388, 14.985], [1.14, 3.758, 13.477], [1.846, 3.718, 16.913], [6.301, 4.676, 14.228], [6.721, 8.47, 13.559], [4.656, 1.45, 14.518], [2.985, 2.699, 14.11], [6.688, -0.074, 14.94], [4.168, 4.412, 14.936], [9.636, 2.125, 13.182], [5.048, 9.412, 12.425], [9.525, 6.729, 17.094], [9.276, 3.442, 17.116], [3.7, 5.009, 16.949], [7.076, 3.501, 18.477]]}, "notes_on_the_results": {"known_limit": "Where our DFT code holds a lanthanide's 4f shell in the core, it uses pslibrary's PAW files with an added f projector. That projector was set by agreement with VASP, so a repeat in VASP isn't wholly independent. "}, "run_times": ["melt and quench of 2 cells with the learned potential PET-MAD, 64 runs (164 atoms): 2,774 to 5,912 s each on 4 vCPUs (AMD EPYC, Intel Xeon).", "r²SCAN relaxation in our DFT code, 128 runs (164 atoms): 111 to 2,070 s each on 16 vCPUs (AMD EPYC, Intel Xeon).", "HSE06 single point in our DFT code, 4 runs (164 atoms): 469 to 1,177 s each on 16 vCPUs (AMD EPYC, Intel Xeon)."]}